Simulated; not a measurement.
{"formula": "CaIrGa4", "space_group": "Pmma", "property": "plasma frequency and Fermi velocity", "method": {"name": "r²SCAN", "program": "The DFT code and BoltzTraP2 26.3.1", "known_error": "In our tests on 28 metals, its plasma frequencies missed the measured ones by 13% in the median and were mostly too high, most of all in the magnets Fe and FeSn, at 1.7 and 2.6 times the measured."}, "notes": ["BoltzTraP2 interpolated the bands from 430 irreducible k-points. The sums over the Fermi surface are at 300 K, without spin–orbit coupling. The plasma frequency is Drude's, unscreened. All electrons are taken to have one mean free path λ, which isn't calculated. Correlations that make electrons heavier are left out."], "structure": {"cell": {"a": 7.877, "b": 4.002, "c": 6.952}, "sites": [["Ca", "2e", 0.25, 0, 0.382], ["Ir", "2e", 0.25, 0, 0.808], ["Ga", "2a", 0, 0, 0], ["Ga", "2f", 0.25, 0.5, 0.0594], ["Ga", "4j", 0.0631, 0.5, 0.6856]], "relaxed_in": "r²SCAN", "starting_structure": "a calculated one from the Alexandria database"}, "values": {"plasma_frequency_eV": 3.73, "rms_fermi_velocity_1e5_m_per_s": 6.72, "resistivity_times_mean_free_path_1e-16_ohm_m2": 25.4, "lowest_plasma_frequency_eV": 3.15, "highest_plasma_frequency_eV": 4.57, "resistivity_times_mean_free_path_along_best_axis_1e-16_ohm_m2": 17.6, "resistivity_times_mean_free_path_along_worst_axis_1e-16_ohm_m2": 33.0}, "ground_state": {"method": "r²SCAN", "program": "dft", "energy_above_hull_meV_per_atom": 42, "magnetic_order": "none"}, "notes_on_the_results": {"notes": ["The plasma frequency is 4.57 eV along b, 3.31 along c and 3.15 along a, with a root mean square of 3.73. On their own k-mesh, these sums have 0.22 states per eV and atom at the Fermi level.", "The resistivity times λ is 17.6 × 10⁻¹⁶ Ω m² along b, 31.9 along c and 33.0 along a, with a harmonic mean of 25.4."]}, "run_times": {"this_property": ["r²SCAN single point with band energies, 5 runs (12 atoms, 224 k-points): from 13 s (bands at 75 k-points) to 20 s (bands at 320 k-points) on 16 vCPUs (AMD EPYC), summing to 85 s.", "BoltzTraP2, band interpolation and Boltzmann transport, 3 runs (12 atoms, 4 bands): from 5 s (75 irreducible k-points) to 8 s (430 irreducible k-points) on 4 vCPUs (AMD EPYC), summing to 19 s.", "Together these used 24 vCPU-minutes."]}}